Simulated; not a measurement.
{"formula": "Ba3V4O13", "space_group": "C2/c", "property": "relaxed structure and ground state", "method": {"name": "PBE", "program": "dft", "in_general": "The crystal is relaxed with density functional theory in a plane-wave PAW code, using PBE, a GGA functional, with spin. DFT starts from a learned potential's guess (PET-MAD or PET-OMat) where that lies near the starting structure, and from the starting structure too where the guess goes far. A few collinear magnetic orders are tried wherever a moment survives, and the relaxation keeps the starting symmetry unless such an order lowers it. All this is at 0 K, for perfectly ordered crystals, without zero-point energy, spin–orbit coupling, a Hubbard U or long-range dispersion forces."}, "structure": {"cell": {"a": 15.933, "b": 9.027, "c": 10.387, "beta": 109.8}, "sites": [["Ba", "4e", 0, 0.0966, 0.25], ["Ba", "8f", 0.2011, 0.1789, 0.6861], ["V", "8f", 0.0881, 0.1945, -0.0073], ["V", "8f", 0.1093, 0.4733, 0.3587], ["O", "4e", 0, 0.4132, 0.25], ["O", "8f", 0.0212, 0.1575, 0.543], ["O", "8f", 0.1037, 0.3933, -0.0212], ["O", "8f", 0.1265, 0.0994, 0.8828], ["O", "8f", 0.1429, 0.1431, 0.1571], ["O", "8f", 0.163, 0.3215, 0.4354], ["O", "8f", 0.1666, 0.4596, 0.7648]], "relaxed_in": "PBE", "starting_structure": "a measured one from the Crystallography Open Database", "before_relaxation": {"space_group": "C2/c", "cell": {"a": 16.1, "b": 8.947, "c": 10.173, "beta": 114.39}, "sites": [["Ba", "4e", 0, 0.1186, 0.25], ["Ba", "8f", 0.2056, 0.1639, 0.6982], ["V", "8f", 0.092, 0.1864, 0.0027], ["V", "8f", 0.1147, 0.4885, 0.3688], ["O", "4e", 0, 0.437, 0.25], ["O", "8f", 0.0202, 0.1669, 0.5463], ["O", "8f", 0.1273, 0.3801, 0.0062], ["O", "8f", 0.1277, 0.0811, 0.9004], ["O", "8f", 0.1455, 0.1336, 0.1771], ["O", "8f", 0.1645, 0.3283, 0.4408], ["O", "8f", 0.1674, 0.4442, 0.7731]]}}, "values": {"volume_Å3_per_atom": 17.57, "density_g_per_cm3": 3.89, "formation_energy_eV_per_atom": -2.756, "band_gap_eV": 2.95, "least_direct_gap_eV": 3.0, "magnetic_order": "none"}, "measured": ["Measured at an unlisted temperature: a = 16.100 Å, b = 8.947 Å, c = 10.173 Å and β = 114.39° (Gatehouse et al., Journal of Solid State Chemistry 71, 390, 1987; COD 1529972). The relaxed volume is 5.3% larger. In the measured cell, the relaxed fractional coordinates put the farthest atom 0.39 Å from its measured place."], "notes_on_the_results": {"notes": ["Relaxed Ba₃V₄O₁₃: space group C2/c, 40 atoms in the primitive cell, 17.57 Å³ per atom, 3.89 g/cm³", "Neighbours: Ba1 has 11 O at 2.69 to 3.34 Å. Ba2 has 8 O at 2.75 to 3.03 Å. V1 and V2 have 4 O at 1.66 to 1.82 Å [VO₄ tetrahedron]. O1 has 2 V at 1.81 Å (145° apart) and 1 Ba at 2.86 Å. O2 and O5 have 1 V at 1.69 to 1.70 Å and 3 Ba at 2.75 to 3.24 Å. O3 has 2 V at 1.76 and 1.82 Å (140° apart). O4 and O7 have 1 V at 1.66 to 1.70 Å and 2 Ba at 2.69 to 2.81 Å. O6 has 1 V at 1.67 Å and 3 Ba (1 at 2.78, 1 at 2.85 and 1 at 3.34 Å). The shortest V–V distance is 3.37 Å and Ba–V 3.49 Å.", "DFT ends in this structure both from the starting structure and from a learned potential's guess.", "Formation energy: −2.756 eV per atom, from bcc Ba (space group Im-3m), bcc V (space group Im-3m) and O₂ molecules.", "Magnetism: no moments survive from a start with parallel spins.", "Band gap (PBE): 2.95 eV, indirect, from the zone-boundary point k = (0, 0, 0.5) to the zone-boundary point k = (1, 0, 0). The least direct gap is 3.00 eV, at a point near k = (0.86, 0, −0.4). Here k is in the reciprocal axes of the conventional cell."]}, "run_times": {"this_calculation": ["The learned potential PET-OMat, first guess at the structure, which DFT may not use (40 atoms): 14 s on 4 vCPUs (AMD EPYC).", "PBE single point, 3 runs (40 atoms): from 10 s (16 k-points, spin-polarised) to 15 s (48 k-points) on 16 vCPUs, summing to 38 s.", "PBE relaxation, 3 runs (40 atoms): from 10 s (12 k-points, 2 steps) to 23 s (18 k-points, 7 steps) on 16 vCPUs, summing to 48 s.", "PBE single point with band energies, 3 runs (40 atoms, 18 k-points): from 12 s (bands at 20 k-points) to 25 s (bands at 43 k-points) on 16 vCPUs, summing to 55 s.", "Together these used 39 vCPU-minutes."]}}